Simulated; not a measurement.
{"formula": "BaCaZn2Si2", "space_group": "P-3m1", "property": "orbital make-up of the electronic states", "method": {"name": "r²SCAN, with Löwdin's projections of the states", "program": "our DFT code", "known_error": "In our tests on 61 crystals, our DFT code and VASP agreed within 0.05 eV on a centre and 1 point on a share nine times in ten, but another choice of orbitals often changes a share by 10 to 60% of itself, and typically moves a centre by 0.1 eV, or by 0.3 for an early metal's d and 0.7 for a metal's p."}, "notes": ["Our DFT code projects the states on free atoms' orbitals, made orthogonal by Löwdin's method, and our own script averages over energy, so counts and shares are approximate.", "A shell's centre is the mean energy of the middle 80% of its filled states, over all its element's atoms, and its marks are the means around their 10% and 90% points. Its count includes its share of the bonds, so a formally empty shell has one too.", "In our tests against measurement (in arXiv:1505.05245 and arXiv:2007.11150), r²SCAN put the d states of Zn and Cd 1.6 to 3.2 eV too high.", "Energies are from the Fermi level, and states are counted down to −17 eV. A shell may have gaps between its marks, so its centre is a mean and needn't be a level. Weight in a distant band can pull a mark far out, and the centre too.", "Densities of states are of both spins, and are converged to about 5%, except beside narrow peaks and in dips. Those at the Fermi level are averaged over about 0.1 eV, so beside a steep edge they take in its tail.", "The rest of the states lies in shells that aren't named, such as most elements' outer s, or in no orbital, as between the atoms. Most metals' empty p shells aren't projected on, so their neighbours' counts and shares take in part of that weight.", "The empty d shells of Ba and Ca are projected on for the shares, and not for the counts.", "The d shells of Ba and Ca are wide enough to take in part of the neighbours' states, so their weight at the Fermi level can be too high.", "These states are calculated without spin–orbit coupling, which would split Ba 5p."], "structure": {"cell": {"a": 4.282, "c": 8.975}, "sites": [["Ba", "1a", 0, 0, 0], ["Ca", "1b", 0, 0, 0.5], ["Zn", "2d", "1/3", "2/3", 0.2811], ["Si", "2d", "1/3", "2/3", 0.727]], "relaxed_in": "r²SCAN", "starting_structure": "a calculated one from the Open Quantum Materials Database"}, "values": {"filled_shells": {"Ba 5p": {"electrons_per_atom": 6.0, "centre_eV": -13.79, "lower_mark_eV": -14.1, "upper_mark_eV": -13.3}, "Zn 3d": {"electrons_per_atom": 10.0, "centre_eV": -7.56, "lower_mark_eV": -7.9, "upper_mark_eV": -7.2}, "Si 3p": {"electrons_per_atom": 4.2, "centre_eV": -2.05, "lower_mark_eV": -5.2, "upper_mark_eV": -0.7}}, "states_at_the_fermi_level_per_eV_per_atom": 0.19, "mean_states_per_eV_per_atom_in_ranges_from_the_fermi_level": {"−1.5 to 0 eV": 0.5, "−0.3 to 0 eV": 0.11, "0 to 0.3 eV": 0.25, "0 to 1.5 eV": 0.39}, "shares_at_the_fermi_level_percent": {"Ba 5d": 46, "Si 3p": 26, "Ca 3d": 10, "Zn 3d": 1, "the rest": 17}, "states_at_the_fermi_level_per_eV_per_atom_of_its_element": {"Ba 5d": 0.53, "Ca 3d": 0.12, "Zn 3d": 0.006, "Si 3p": 0.15}}, "ground_state": {"method": "r²SCAN", "program": "our DFT code", "energy_above_hull_meV_per_atom": 1, "magnetic_order": "none"}, "notes_on_the_results": {"notes": ["Within 1.5 eV of the Fermi level the density of states, per eV and atom and averaged over about 0.1 eV, is highest (0.91) at −0.85 eV. It stays above half of that from −1.83 to −0.63 eV, which reaches beyond those 1.5 eV. Within 1.5 eV of the Fermi level it is lowest (0.086) at −0.20 eV."]}, "run_times": {"this_property": ["Our DFT code, r²SCAN single point with density of states, 2 runs (6 atoms, 400 k-points, 2,592-point k-mesh for the density of states): 10 s each on 16 vCPUs (AMD EPYC).", "Of these, the runs added for the analysis of the shells (methods run: r²SCAN) used 2.7 vCPU-minutes.", "Of these, the runs added for the analysis of the Fermi level (methods run: r²SCAN) used 2.7 vCPU-minutes.", "A calculation may also rest on runs that weren't added for it."]}}